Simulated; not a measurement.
{"formula": "CsUF6", "space_group": "R-3", "property": "Bader charges", "method": {"name": "r²SCAN+U (U = 1 eV on uranium), with Bader's analysis of the density", "program": "our DFT code", "known_error": "In our tests on over 100 crystals, our DFT code's and VASP's mean charges of an element differed by 0.01 e in the median, and by about 0.3 e at most, in perchlorates, where our DFT code's match a calculation with all the electrons."}, "notes": ["A Bader charge is not an oxidation state: in a salt it's usually smaller, and in an alloy it also counts how the atoms share the space.", "Our own script averages the atoms' charges, and gives any maximum of the density on a bond between two like atoms of a non-metal or metalloid to those atoms.", "The values leave out spin–orbit coupling.", "The remaining notes are on the crystal's structure and ground state.", "The ground state's moments on uranium are the spins alone, without the orbital moments that spin–orbit coupling brings. The real moments on uranium, and their order, may be quite different, or they may vanish.", "In our tests on UO₂, CeO₂ and CeF₃, the gap in r²SCAN+U was about 1 to 3 eV too narrow (against the measured gaps in Chen and Kaltsoyannis, J. Phys. Chem. C 126, 11426, 2022; Lukens et al., Chemical Science, 2023; and Itoh et al., Journal of Luminescence, 2009).", "With spin–orbit coupling a gap in r²SCAN+U is usually too narrow, so it needn't be nearer the real one than the gap without.", "r²SCAN+U can choose the wrong magnetic order, or give one to a crystal that really has none."], "caution": "The crystal's structure or ground state is in some doubt; see the notes after the results.", "structure": {"cell": {"a": 8.018, "c": 8.304}, "sites": [["Cs", "3a", 0, 0, 0], ["U", "3b", 0, 0, 0.5], ["F", "18f", 0.0462, 0.2268, 0.6506]], "relaxed_in": "r²SCAN+U (U = 1 eV on uranium)", "starting_structure": "a measured one from the Crystallography Open Database"}, "values": {"mean_charges_e": {"Cs": 0.96, "U": 3.15, "F": -0.68}, "mean_basin_volumes_Å3": {"Cs": 35.5, "U": 15.4, "F": 17.2}}, "ground_state": {"method": "r²SCAN+U", "program": "our DFT code", "energy_above_hull_meV_per_atom": 0, "magnetic_order": "ferromagnetic", "kind_of_order_is_decided_in_this_method": false}, "notes_on_the_results": {"notes": ["The remaining notes are on the crystal's structure and ground state.", "The magnetic order is undecided, since the lowest states are too close to rank with confidence."]}, "run_times": {"this_property": ["Our DFT code, r²SCAN+U single point with Bader charges (8 atoms, 432 k-points, spin-polarised): 15 s on 16 vCPUs (AMD EPYC)."]}}